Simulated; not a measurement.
{"formula": "Rb2PbO3", "space_group": "Pnma", "property": "point defect", "of": {"defect": "Sb on Pb's site"}, "method": {"name": "HSE06 supercell at one k-point, with the atoms held where r²SCAN left them after a search in PBEsol, and corrected for its size", "program": "VASP 6.6.1, with our DFT code for the band gap and the permittivities, and pydefect 0.10.1 for the correction"}, "notes": ["Charges from +1 to −1 were calculated, in a supercell of 48 atoms whose images lie 9.6 Å apart. There, at one mean-value k-point, away from Γ, VASP relaxed ten defect structures with PBEsol, and then, with r²SCAN, the best at each charge that the defect held. A relaxation stops, often at its first step in the second functional, once it is predicted to gain under 4 meV more in the first or 8 meV in the second, and that gain is counted. One that runs out of steps may have up to 50 meV left. The size correction (after Kumagai and Oba) uses a static permittivity of 7.5 to 12.8 by axis.", "VASP then ran HSE06 on three of the defect's structures and on the perfect cell, with the atoms held. Those are the states that were stable in r²SCAN or might become so, and the hybrid hasn't tested any other charge. The valence-band top is the perfect cell's highest level, moved by r²SCAN's step from its k-point to the true top, and the gap of 2.7 eV is HSE06's by our DFT code. These values leave out spin–orbit coupling, which hardly changes the ground state's gap.", "Only the nearest neighbours are listed, so longer bonds may be left out.", "In such a compound of Pb, HSE06's gap may be too wide as well as too narrow, and the levels' depths err with it.", "The remaining notes are on the crystal's structure and ground state.", "The gap in r²SCAN is typically 20 to 30% too narrow, by our tests."], "caution": "Some of these results are doubtful; see the notes after them.", "values": {"host_band_gap_eV": 2.74, "stable_charges": [1, 0], "transition_levels": [{"charges": "+1/0", "above_valence_band_eV": null, "below_conduction_band_eV": null}]}, "structure": {"cell": {"a": 6.061, "b": 10.911, "c": 7.392}, "sites": [["Rb", "8d", 0.2346, 0.087, 0.1076], ["Pb", "4c", 0.2657, 0.25, 0.6571], ["O", "4c", 0.3376, 0.25, 0.3885], ["O", "8d", 0.0068, 0.1201, 0.7289]], "relaxed_in": "r²SCAN", "starting_structure": "a measured one from the Crystallography Open Database"}, "ground_state": {"method": "r²SCAN", "program": "our DFT code", "energy_above_hull_meV_per_atom": 0, "magnetic_order": "none"}, "notes_on_the_results": {"notes": ["A carrier that is widely spread in r²SCAN isn't shown to be localised in the hybrid. In so small a cell its exchange with itself and the size correction then make its level too deep, so that isn't settled.", "As the Fermi level rises through the gap, the defect's charge goes from +1 to 0. (+1/0) isn't settled, and came out 2.66 eV above the valence-band top and 0.08 eV below the conduction-band bottom. No negative state was found to be stable in the gap (though the crossing (0/−1) lies only 0.45 eV inside the conduction band).", "Counting from the valence-band top, the study from r²SCAN's energies, in the same gap, has (+1/0) not settled.", "At a charge of +1, it has 5 O at 1.88 to 2.01 Å, where Pb had 5 O at 2.03 to 2.20 Å. At a charge of 0, with one unpaired electron and 45% of the atoms' spin on three O and two Pb, it has 5 O at 1.88 to 2.01 Å, where Pb had 5 O at 2.03 to 2.20 Å.", "At a charge of 0 the structure wasn't relaxed in the hybrid, and may spread the electron too far in so polar a crystal, so its level may be deeper.", "At a charge of −1 the extra electrons spread widely from each of the search's usual starting structures that settled in PBEsol, whose conduction band lies too low. So four distorted starting structures were relaxed again at a k-point where that band lies 0.46 eV higher. None gave a settled structure with those electrons localised in the gap. A DX centre isn't ruled out."], "on_the_method": {"known_error": "Twenty donors' levels were 0.13 eV from measured ones on average, but the eight deeper than 0.1 eV were 0.3 off and the worst 1.2."}}, "run_times": {"this_property": ["Our DFT code, r²SCAN single point (24 atoms, 24 k-points): 15 s on 4 vCPUs (Intel Xeon).", "Our DFT code, HSE06 single point with band energies (24 atoms, 24 k-points, bands at 1 k-point): 97 s on 16 vCPUs (AMD EPYC).", "Our DFT code, r²SCAN single point with band energies (24 atoms, 54 k-points, bands at 4 k-points): 31 s on 4 vCPUs (Intel Xeon).", "Our DFT code, r²SCAN DFPT Γ-point phonons, permittivity and Born charges with their ground state (24 atoms, 36 k-points, further k-points of its own for the field's response): 3.9 min on 16 vCPUs (Intel Xeon).", "pydefect, finite-size charge corrections, 16 runs: 2 to 6 s each on 4 vCPUs, summing to 56 s.", "Its runs, timed or not, include those on the perfect crystal, and the semilocal search for the defect's structures."]}}